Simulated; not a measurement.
{"material": "amorphous SiO₂/largely crystalline HfO₂ with an oxide layer of 50% Ba and 50% Mg, at 10.9×10¹⁴ cations/cm²", "family": "thinner and thicker dipole layers between amorphous silica and largely crystalline hafnia", "design": {"dopant": "Ba", "codopant": "Mg", "share": 50, "cations": 12}, "added_cations_1e14_per_cm2": {"Ba": 5.44, "Mg": 5.44}, "method": "Learned potentials made this structure. NEP89 quenched the two films, and PET-MAD relaxed them, and then, with every mass set to 25 u, melted the middle of the stack at 5000 K, held it at 3200 K for 4.5 ps, cooled it to 1400 K in 9 ps and then to 100 K, and relaxed it. r²SCAN at 500 eV (PAW, Γ point, dipole correction) then relaxed it for up to 12 steps, towards 0.12 eV/Å. Atoms tagged 0 stayed where the potentials put them, and those tagged 2 moved as one body. The undoped stacks' and crystalline oxides' values were calculated beforehand in the DFT code, with the same PAW files. A threshold shift is the vacuum step of a blank, which is the same stack with a layer of HfO₂, less this stack's. The blank's layer has as many cations as this one. What HSE06 adds to the blank is taken from a blank with eight. No cell was tested for whether bonds still join the silica to the hafnia.", "check_against_measurements": "At this dose the method failed its check. With La, Al and Y, mean shifts from the blank were 0.37 V off, where predicting no shift gives 0.29, though the three came out in the measured order. From the stack with no layer, which wasn't the check's zero, they were 0.20 V off. The measured values were interpolated or scaled from other doses, and the other elements and quantities are unchecked at this one. No measured shift was compared for Ba. Measured with Mg alone, in other stacks: −0.2 V (Ritzenthaler et al., ICICDT 2015) and −0.5 V (Sato et al., VLSI Symposium 2008), both at unknown doses.", "limits": "There is no silicon channel, gate metal or fixed charge, and the layer was put at the interface by hand. The potentials have no explicit long-range electrostatics. PET-MAD's energies favour large dipoles more than r²SCAN's do, so it probably exaggerates differences between layers. The slab's free faces can set its gap. The melt's height is fixed by an assumed volume for each oxide, which the added thickness mostly repeats.", "note": "This is one small glass. Its step scatters from glass to glass by 0.6 to 1.2 V, depending on the layer, so only the mean of many is a prediction. A state's shares are as the DFT code divides it among the atoms, and another division would give other shares.", "zero_of_the_shifts": "The blank only adds HfO₂ to HfO₂, which should shift nothing, yet its vacuum step lies 0.41 ± 0.05 V from that of the stack with no layer, for an unknown cause. So the zero of these shifts is unsure by about that much, and those from the blank were mostly more negative than the measured ones.", "threshold_shift_of_all_cells_V": {"mean": -1.386, "standard_error": 0.094, "cells": 127, "mean_from_the_stack_with_no_layer": -0.976}, "r2SCAN": {"vacuum_step_hafnia_less_silica_eV": -0.17, "slab_gap_eV": 3.824, "highest_filled_state_shares": {"O": 0.95, "Si": 0.0, "Hf": 0.04, "Mg": 0.01, "Ba": 0.0}, "lowest_empty_state_shares": {"O": 0.45, "Si": 0.01, "Hf": 0.46, "Mg": 0.01, "Ba": 0.07}, "threshold_shift_V": -0.391, "largest_force_left_eV_per_angstrom": 0.064, "dopants": {"Ba": {"effective_coordination_number": 5.91, "oxygen_bond_angstrom": 2.715, "share_of_its_oxygens_on_Si": 0.73, "share_of_its_oxygens_on_Hf": 0.46}, "Mg": {"effective_coordination_number": 4.04, "oxygen_bond_angstrom": 1.986, "share_of_its_oxygens_on_Si": 0.67, "share_of_its_oxygens_on_Hf": 0.52}}, "Si_O_Si_bridges": 37, "oxygens_on_one_Si": 22, "O_O_bonds": 0}, "structure_from_the_learned_potentials": {"cell_angstrom": [10.5, 10.5, 30.0], "elements": "O O Si Si Si O O O Si O O Si O O Si O Si O Si Si O O O O O Si O Si O O O O Si O Si Si O O Si O O O O Si O O O O O O Si O O Si O O O O O O Si O Si O Si Si O O O Si Si O O O O O O O Hf O O Hf O Hf O Hf Hf O Hf O Hf Hf O O Hf O O O Hf O O O O O O Hf O O Hf O O Hf O O Hf O Hf O Hf O Hf Hf Hf O Hf O Hf O O O Hf O O O O O O O O O Hf O O Hf O Mg O O O O Mg O Ba O O Mg Ba O Ba Ba O Mg O Mg Ba Ba O Mg", "tags": "111000111001100110111010000111100000001000100111101011110011111010111000221111211121221112211211222122211221112111112111122122111212121122111112111111111111111111111111", "positions_angstrom": [[6.051, 0.478, 10.839], [10.18, 1.496, 9.206], [1.627, 6.219, 11.207], [5.177, 0.056, 6.783], [10.236, 8.836, 7.169], [8.065, 0.122, 8.482], [4.592, 1.993, 12.312], [4.687, 8.896, 14.601], [4.69, 4.005, 9.177], [1.141, 4.42, 7.563], [4.697, 5.555, 5.602], [0.944, 3.246, 12.307], [7.794, 5.147, 11.324], [2.021, 5.082, 5.198], [1.091, 3.98, 5.996], [6.139, 0.24, 13.604], [6.352, 9.562, 17.734], [6.965, 6.523, 6.746], [9.471, 0.066, 9.388], [4.817, 5.973, 11.458], [1.322, 6.165, 9.589], [5.476, 10.496, 8.346], [8.064, 6.739, 9.175], [4.266, 1.364, 6.384], [8.49, 2.088, 6.753], [3.159, 6.142, 5.728], [2.283, 10.496, 5.412], [5.027, 0.844, 9.629], [1.217, 4.81, 11.917], [2.599, 0.335, 12.855], [5.892, 6.971, 10.78], [9.384, 10.019, 6.373], [2.674, 8.983, 5.926], [4.204, 9.258, 6.504], [2.622, 1.268, 6.396], [8.585, 3.684, 6.41], [8.774, 4.814, 7.59], [2.877, 6.382, 7.315], [3.203, 1.305, 11.777], [6.706, 0.15, 6.177], [2.934, 7.616, 5.044], [1.292, 8.655, 6.758], [3.258, 6.456, 11.363], [8.154, 0.487, 6.904], [1.854, 2.555, 5.818], [9.24, 10.36, 10.959], [2.063, 2.433, 11.299], [0.249, 8.222, 15.559], [5.015, 4.562, 10.659], [9.471, 7.399, 6.976], [6.053, 1.241, 12.3], [7.084, 4.106, 5.819], [8.192, 7.693, 11.747], [10.154, 9.643, 15.027], [5.143, 2.443, 9.232], [6.147, 10.338, 16.218], [10.009, 3.853, 5.563], [5.543, 4.683, 7.966], [7.877, 5.122, 17.875], [0.857, 7.463, 11.802], [7.539, 6.619, 10.754], [3.114, 4.304, 8.976], [5.13, 10.372, 14.882], [2.164, 1.002, 7.956], [4.566, 5.598, 14.584], [2.068, 5.464, 8.379], [10.015, 4.343, 15.578], [3.536, 0.642, 10.305], [7.38, 2.105, 12.319], [8.352, 6.4, 7.608], [6.032, 5.204, 6.492], [10.206, 9.215, 8.75], [9.497, 3.299, 23.311], [1.991, 10.16, 22.692], [9.659, 1.167, 20.983], [3.285, 6.426, 15.007], [4.614, 4.598, 17.467], [2.614, 6.539, 19.009], [3.433, 8.56, 23.141], [0.33, 8.567, 20.496], [10.392, 5.214, 21.335], [5.418, 1.71, 19.402], [10.075, 8.644, 24.956], [6.092, 3.752, 22.129], [2.021, 1.565, 24.617], [3.202, 1.524, 22.954], [6.223, 5.999, 17.498], [5.161, 5.686, 22.094], [0.097, 2.539, 15.678], [4.25, 3.342, 23.107], [8.808, 1.381, 23.106], [0.798, 10.452, 21.003], [3.106, 8.306, 21.127], [6.932, 4.716, 23.852], [6.055, 10.472, 22.055], [7.802, 4.482, 21.292], [9.888, 6.994, 23.07], [7.334, 7.707, 24.882], [6.059, 6.58, 23.93], [5.332, 6.322, 19.317], [10.002, 10.135, 22.816], [1.626, 3.516, 22.818], [2.102, 8.612, 24.771], [6.87, 2.063, 22.9], [9.53, 1.715, 17.339], [0.748, 6.886, 24.531], [1.845, 6.775, 22.832], [1.899, 1.731, 21.298], [8.942, 5.256, 19.633], [2.592, 5.031, 21.107], [2.014, 4.991, 24.84], [7.818, 1.222, 16.292], [6.419, 2.547, 15.627], [9.788, 9.658, 13.427], [8.593, 1.718, 19.255], [2.145, 3.58, 19.079], [8.841, 5.203, 23.072], [6.658, 9.184, 20.67], [1.056, 3.535, 20.775], [0.749, 0.33, 15.287], [1.378, 6.863, 20.599], [3.145, 5.136, 23.132], [0.633, 3.348, 24.512], [8.926, 1.825, 14.676], [8.504, 8.503, 23.477], [10.017, 1.383, 24.799], [6.302, 7.277, 20.868], [0.06, 6.238, 18.994], [5.086, 9.98, 18.61], [7.501, 10.297, 23.475], [3.754, 4.932, 19.363], [10.038, 5.174, 24.852], [7.06, 1.271, 20.554], [5.518, 8.351, 22.694], [7.566, 6.903, 22.475], [6.642, 8.017, 17.366], [4.063, 6.727, 24.192], [4.429, 10.484, 23.379], [9.803, 3.318, 19.556], [7.965, 6.979, 19.843], [4.559, 2.862, 16.207], [4.422, 0.741, 20.952], [6.992, 2.292, 18.173], [0.809, 10.233, 24.405], [5.166, 5.89, 13.043], [2.191, 1.776, 18.179], [7.73, 10.35, 18.172], [5.083, 3.495, 20.296], [8.707, 9.858, 15.764], [9.973, 2.762, 11.941], [3.522, 9.7, 19.761], [1.774, 0.096, 19.21], [9.557, 8.466, 18.122], [4.112, 1.896, 17.937], [1.267, 2.796, 13.814], [9.168, 1.046, 12.691], [7.186, 8.132, 14.107], [5.972, 5.927, 15.431], [2.325, 8.39, 13.77], [8.205, 3.108, 9.99], [2.03, 2.54, 16.344], [1.525, 1.889, 9.4], [4.209, 4.029, 14.644], [9.827, 8.661, 11.73], [1.403, 5.7, 16.651], [7.862, 4.154, 13.91], [4.088, 1.043, 15.192], [2.295, 1.284, 14.573]]}, "structure_after_r2SCAN": {"cell_angstrom": [10.5, 10.5, 30.0], "elements": "O O Si Si Si O O O Si O O Si O O Si O Si O Si Si O O O O O Si O Si O O O O Si O Si Si O O Si O O O O Si O O O O O O Si O O Si O O O O O O Si O Si O Si Si O O O Si Si O O O O O O O Hf O O Hf O Hf O Hf Hf O Hf O Hf Hf O O Hf O O O Hf O O O O O O Hf O O Hf O O Hf O O Hf O Hf O Hf O Hf Hf Hf O Hf O Hf O O O Hf O O O O O O O O O Hf O O Hf O Mg O O O O Mg O Ba O O Mg Ba O Ba Ba O Mg O Mg Ba Ba O Mg", "tags": "111000111001100110111010000111100000001000100111101011110011111010111000221111211121221112211211222122211221112111112111122122111212121122111112111111111111111111111111", "positions_angstrom": [[6.148, 0.544, 10.806], [10.188, 1.504, 9.145], [1.703, 6.29, 11.181], [5.177, 0.056, 6.783], [10.236, 8.836, 7.169], [8.065, 0.122, 8.482], [4.699, 2.066, 12.265], [4.819, 8.997, 14.606], [4.699, 4.025, 9.187], [1.141, 4.42, 7.563], [4.697, 5.555, 5.602], [1.064, 3.314, 12.267], [7.833, 5.201, 11.314], [2.021, 5.082, 5.198], [1.091, 3.98, 5.996], [6.262, 0.315, 13.554], [6.536, 9.672, 17.672], [6.965, 6.523, 6.746], [9.479, 0.079, 9.371], [4.886, 6.053, 11.404], [1.327, 6.186, 9.578], [5.476, 10.496, 8.346], [8.116, 6.764, 9.165], [4.266, 1.364, 6.384], [8.49, 2.088, 6.753], [3.159, 6.142, 5.728], [2.283, 10.496, 5.412], [5.084, 0.872, 9.624], [1.347, 4.881, 11.913], [2.716, 0.412, 12.852], [5.954, 7.03, 10.69], [9.384, 10.019, 6.373], [2.674, 8.983, 5.926], [4.204, 9.258, 6.504], [2.622, 1.268, 6.396], [8.585, 3.684, 6.41], [8.774, 4.814, 7.59], [2.877, 6.382, 7.315], [3.308, 1.369, 11.759], [6.706, 0.15, 6.177], [2.934, 7.616, 5.044], [1.292, 8.655, 6.758], [3.332, 6.544, 11.281], [8.154, 0.487, 6.904], [1.854, 2.555, 5.818], [9.294, 10.41, 10.95], [2.168, 2.485, 11.26], [0.401, 8.307, 15.523], [5.056, 4.613, 10.647], [9.471, 7.399, 6.976], [6.163, 1.317, 12.261], [7.084, 4.106, 5.819], [8.258, 7.745, 11.733], [10.315, 9.733, 14.995], [5.165, 2.468, 9.22], [6.334, 10.445, 16.153], [10.009, 3.853, 5.563], [5.543, 4.683, 7.966], [8.073, 5.266, 17.827], [0.939, 7.528, 11.795], [7.593, 6.676, 10.743], [3.124, 4.328, 8.984], [5.277, 10.472, 14.857], [2.164, 1.002, 7.956], [4.725, 5.704, 14.534], [2.068, 5.464, 8.379], [10.191, 4.455, 15.536], [3.607, 0.655, 10.305], [7.484, 2.19, 12.283], [8.352, 6.4, 7.608], [6.032, 5.204, 6.492], [10.206, 9.215, 8.75], [9.751, 3.412, 23.253], [2.245, 10.272, 22.634], [9.897, 1.277, 20.908], [3.449, 6.521, 14.99], [4.814, 4.721, 17.394], [2.852, 6.639, 18.956], [3.688, 8.673, 23.083], [0.595, 8.684, 20.466], [10.633, 5.335, 21.271], [5.642, 1.822, 19.351], [10.33, 8.756, 24.898], [6.349, 3.854, 22.083], [2.276, 1.678, 24.559], [3.457, 1.636, 22.896], [6.413, 6.116, 17.441], [5.42, 5.8, 22.045], [0.268, 2.655, 15.643], [4.505, 3.454, 23.049], [9.062, 1.493, 23.048], [1.047, 10.574, 20.96], [3.367, 8.41, 21.075], [7.186, 4.829, 23.794], [6.296, 10.578, 22.004], [8.043, 4.608, 21.224], [10.142, 7.106, 23.012], [7.588, 7.819, 24.824], [6.313, 6.693, 23.872], [5.571, 6.406, 19.272], [10.256, 10.248, 22.758], [1.88, 3.628, 22.76], [2.357, 8.724, 24.713], [7.138, 2.188, 22.874], [9.726, 1.819, 17.296], [1.002, 6.999, 24.473], [2.099, 6.888, 22.774], [2.131, 1.85, 21.243], [9.167, 5.402, 19.574], [2.835, 5.137, 21.049], [2.268, 5.103, 24.782], [7.996, 1.338, 16.255], [6.586, 2.652, 15.584], [9.936, 9.746, 13.396], [8.816, 1.868, 19.207], [2.352, 3.691, 19.023], [9.095, 5.316, 23.014], [6.803, 9.305, 20.564], [1.281, 3.648, 20.723], [0.908, 0.412, 15.264], [1.621, 6.973, 20.547], [3.399, 5.249, 23.074], [0.888, 3.461, 24.454], [9.1, 1.936, 14.629], [8.758, 8.616, 23.419], [10.272, 1.496, 24.741], [6.529, 7.387, 20.818], [0.277, 6.393, 18.94], [5.258, 10.098, 18.517], [7.755, 10.409, 23.417], [3.982, 5.03, 19.311], [10.292, 5.287, 24.794], [7.287, 1.408, 20.519], [5.772, 8.464, 22.636], [7.816, 7.028, 22.415], [6.824, 8.126, 17.3], [4.318, 6.839, 24.134], [4.683, 10.597, 23.321], [10.023, 3.458, 19.492], [8.214, 7.132, 19.811], [4.728, 2.983, 16.154], [4.651, 0.862, 20.905], [7.213, 2.418, 18.121], [1.064, 10.346, 24.347], [5.252, 6.031, 12.981], [2.407, 1.883, 18.123], [7.9, 10.467, 18.113], [5.316, 3.604, 20.245], [8.872, 9.961, 15.728], [10.101, 2.833, 11.868], [3.752, 9.809, 19.711], [2.003, 0.204, 19.156], [9.781, 8.639, 18.124], [4.325, 2.041, 17.901], [1.399, 2.861, 13.764], [9.285, 1.13, 12.672], [7.338, 8.232, 14.15], [6.146, 6.037, 15.354], [2.47, 8.457, 13.744], [8.268, 3.166, 9.977], [2.217, 2.649, 16.283], [1.531, 1.858, 9.422], [4.394, 4.13, 14.572], [9.9, 8.713, 11.723], [1.577, 5.841, 16.638], [8.014, 4.26, 13.886], [4.253, 1.156, 15.16], [2.446, 1.369, 14.567]]}, "run_times": ["melt and quench of 2 cells with the learned potential PET-MAD, 64 runs (168 atoms): 2,081 to 5,093 s each on 4 vCPUs (AMD EPYC, Intel Xeon).", "r²SCAN relaxation, 127 runs (168 atoms): 87 to 958 s each on 16 vCPUs (AMD EPYC, Intel Xeon).", "HSE06 single point, 4 runs (168 atoms): 447 to 773 s each on 16 vCPUs (AMD EPYC, Intel Xeon)."]}